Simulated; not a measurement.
{"formula": "KPbBiBr6", "space_group": "P-31c", "property": "Bader charges", "method": {"name": "r²SCAN+rVV10, with Bader's analysis of the density", "program": "our DFT code", "known_error": "In our tests on over 100 crystals, our DFT code's and VASP's mean charges of an element differed by 0.01 e in the median, and by about 0.3 e at most, in perchlorates, where our DFT code's match a calculation with all the electrons."}, "notes": ["A Bader charge is not an oxidation state: in a salt it's usually smaller, and in an alloy it also counts how the atoms share the space.", "Our own script averages the atoms' charges, and gives any maximum of the density on a bond between two like atoms of a non-metal or metalloid to those atoms.", "The values leave out spin–orbit coupling.", "The remaining notes are on the crystal's structure and ground state.", "Without spin–orbit coupling, the gap in r²SCAN+rVV10 of a compound of Pb, Bi or Po can be far wider than the real one, as it is in PbTe and Bi₂Te₃.", "With spin–orbit coupling a gap in r²SCAN+rVV10 is usually too narrow, so it needn't be nearer the real one than the gap without."], "values": {"mean_charges_e": {"K": 0.86, "Pb": 1.21, "Bi": 1.54, "Br": -0.6}, "mean_basin_volumes_Å3": {"K": 22.3, "Pb": 25.4, "Bi": 22.0, "Br": 42.9}}, "structure": {"cell": {"a": 7.566, "c": 13.587}, "sites": [["K", "2b", 0, 0, 0], ["Pb", "2c", "1/3", "2/3", 0.25], ["Bi", "2d", "2/3", "1/3", 0.25], ["Br", "12i", 0.0158, 0.3716, 0.6257]], "relaxed_in": "r²SCAN+rVV10", "starting_structure": "a calculated one from the Alexandria database"}, "ground_state": {"method": "r²SCAN+rVV10", "program": "our DFT code", "energy_above_hull_meV_per_atom": 33, "magnetic_order": "none"}, "notes_on_the_results": {"notes": ["The basins leave out 3% of the cell, where the density is under 0.001 electrons per bohr³."]}, "run_times": {"this_property": ["Our DFT code, r²SCAN+rVV10 single point with Bader charges (18 atoms, 75 k-points): 15 s on 16 vCPUs (AMD EPYC)."]}}